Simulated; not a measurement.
{"formula": "SnS", "space_group": "Cmc2_1", "property": "large polarons", "method": {"name": "r²SCAN+rVV10, by Fröhlich's model and Feynman's solution of it, from the band masses, the Born charges and the vibrations at Γ, with the response to a field in r²SCAN", "program": "dft", "known_error": "In our tests on six simple semiconductors and halides, the electrons' coupling lay within 20% of the value that follows from measurements in five (listed by Devreese, arXiv:cond-mat/0004497) and was half of it in CuCl (whose measured phonon we took from memory), and holes, edges of d or f bands and compounds of Pb, Bi or Po weren't tested."}, "notes": ["Spin–orbit coupling is left out. Where an edge is made of the levels of Sn, other than s levels, it can change that carrier's mass severalfold, and the other values change with the mass.", "Masses are in electron masses, at the polar phonons' energy from each band edge, and α is the Fröhlich coupling. The model leaves out short-range forces, which can trap a carrier whatever its α.", "Here k is in the reciprocal vectors of the cell that is given.", "The remaining notes are on the crystal's structure and ground state.", "A real form can lie above another if it is made at high pressure or temperature. DFT can also misrank two forms, as r²SCAN puts rutile above anatase, and hcp Co above bcc."], "caution": "Some of these results are doubtful; see the notes after them.", "structure": {"cell": {"a": 3.977, "b": 11.472, "c": 4.328}, "sites": [["Sn", "4a", 0, 0.1212, 0], ["S", "4a", 0, 0.3451, 0.103]], "relaxed_in": "r²SCAN+rVV10", "starting_structure": "a calculated one from the Alexandria database"}, "values": {"electron_frohlich_coupling": 0.606, "electron_polaron_binding_meV": 19, "electron_polaron_mass_m_e": 0.3, "hole_frohlich_coupling": 0.608, "hole_polaron_binding_meV": 19, "hole_polaron_mass_m_e": 0.34, "mean_longitudinal_polar_phonon_meV": 31}, "ground_state": {"method": "r²SCAN+rVV10", "program": "dft", "energy_above_hull_meV_per_atom": 7, "magnetic_order": "none"}, "notes_on_the_results": {"notes": ["ε∞ is 11.98 and ε₀ is 28.8, and 1/ε∞ − 1/ε₀, as a mean over directions, is 0.0484. The longitudinal polar modes that screen most lie between 24 and 36 meV.", "Electrons, at the zone-boundary point k = (0, 1, 0): the conductivity mass is 0.26, and α uses ⟨√m⟩² = 0.34. Summed over the polar modes, α is 0.61, and with a mean phonon of 31 meV the length √(ħ/2mω) is 19.0 Å. The polaron is bound by 19.1 meV, and its mass is 0.30. With the band's anisotropy, the coupling is taken to add to the polaron's mass as α = 0.78 would in a round band. By direction and band, the masses run from about 0.11 to 0.85 or more, so one mass stands for them only roughly.", "Holes, at a point near k = (0, 1, 0.3): the conductivity mass is 0.30, and α uses ⟨√m⟩² = 0.36. Summed over the polar modes, α is 0.61, and with a mean phonon of 32 meV the length √(ħ/2mω) is 18.3 Å. The polaron is bound by 19.4 meV, and its mass is 0.34. With the band's anisotropy, the coupling is taken to add to the polaron's mass as α = 0.77 would in a round band. By direction and band, the masses run from about 0.14 to 0.70 or more, so one mass stands for them only roughly.", "With so narrow a calculated gap, ε∞ and a light band's mass can be far off, and the polarons' values with them.", "The remaining notes are on the crystal's structure and ground state.", "The crystal lies 7 meV per atom above another structure of this formula, a measured one (COD 8104281) in space group Pnma.", "At its size, the gap in r²SCAN+rVV10 is typically 20 to 40% too narrow, by our tests, and can be under half the real one."]}, "run_times": {"this_property": ["r²SCAN+rVV10 finite-difference Γ-point phonons with their ground state (4 atoms, 216 k-points): 17 s on 16 vCPUs (Intel Xeon).", "r²SCAN DFPT permittivity and Born charges with their ground state (4 atoms, 216 k-points, 675-point k-mesh for the density and further k-points of its own for the field's response): 37 s on 4 vCPUs (AMD EPYC).", "r²SCAN+rVV10 single point with band energies, 5 runs (4 atoms, 120 k-points): from 9 s (bands at 1 k-point) to 16 s (bands at 106 k-points) on 4 vCPUs (Intel Xeon), summing to 61 s.", "Together these used 11 vCPU-minutes."]}}